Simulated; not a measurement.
{"what": "The least recoil energy that knocks HCl off a surface, as in sputtering and in the ion step of plasma atomic layer etching", "surface": "a rearranged form of bare monoclinic HfO₂(001), then modified (added HCl: 9 in the cell, or 8.5 per nm²)", "kick": "It's given to the group HCl, led by its Cl, along the outward normal.", "series": "Other records change the material, its ending, the modifier, its coverage, the kicked atoms or the angle.", "method": "Born–Oppenheimer molecular dynamics in plane-wave PAW DFT, with r²SCAN in VASP, a cutoff of 400 eV and no dipole correction. It has Γ alone, Gaussian smearing of 0.08 eV, whose free energy it follows, and the PAW files Cl, H, Hf_pv and O.", "search": "The kicked atoms are given one common velocity, and the rest start still, at 0 K. Velocity Verlet moves them on VASP's forces, with no thermostat and a time step that keeps each move under about 0.1 Å. As bonds stretch, the electrons are solved again from spin-polarised starts, and a lower state is taken. A trial near the threshold then goes back to about where that state became the lower. The energy that it still gains is added to the outward motion of the kicked atoms and their ligands. A trial ends once the leading atom has turned back, or has come clear, with whatever it carries, by 2.5 Å more than the covalent radii's sum and at least 4 Å, or by 0.8 Å less once it's over the whole slab and pulled by under 0.2 eV/Å. One that does neither in 1.6 ps or 700 steps, or that nears the slab's next image, counts as not leaving. One that is clear counts as leaving if it has energy to spare. That is its kinetic energy along the normal, less the binding that remains and the numerical drift of the total energy, of which a hot molecule, or one with atoms that weren't kicked, is charged only its rise's share. The binding comes from the slab and the fragment calculated apart, each neutral and as it stands. Kicks are tried until one that takes it off and one that doesn't lie within 6%. That assumes that a stronger kick never does less, which can fail where the atom runs into others or can take them with it. Where that seemed likely, a weaker kick was tried too.", "limits": "This is one site and one direction, and counts only the first flight. What leaves is taken to be neutral, and the electrons stay in their lowest state that was found. Their total spin is free to change, which a real flight may be too quick for, and would then cost more. There are no vibrations, which would spread the threshold, and no spin–orbit coupling, which would lower it for a heavy open-shell atom. It isn't the ion energy at which sputtering begins, since an ion passes on only part of its energy, and that has to be turned outwards.", "check_against_measurements": "Three thresholds in r²SCAN were checked against electron-beam damage. A threshold's largest part is the energy to free an atom, which was checked by 24 elements' cohesive energies, without zero-point or spin–orbit terms. In r²SCAN those are a mean of 0.36 eV (6%) off, and the differences between elements 0.51 eV (25%), of which 94% have the right sign. The three thresholds meet the marks that were set beforehand, and those differences miss theirs, of 20%. Neither check has a surface of this sort, so it's unchecked.", "slab": "Hf₃₂Cl₉H₉O₆₄, over 106 Å². The slab was cut from the bulk crystal, with 4 trilayers, of which the lowest is held. Its back is bare and relaxed. All that, and any count in its name, describes the surface as it was first made. A further search with nothing added, on learned potentials and then in DFT, found a rearranged form, which is the start here. Its energy against the first, in eV a cell, is -0.35 in r²SCAN+rVV10, -0.07 in RPBE and -0.15 in rev-vdW-DF2. Back bonds broken: 2 Hf–O. New ones: 2 Hf–O. A real surface needn't have this form. The modified layer is the lowest, in r²SCAN+rVV10 in our DFT code, of those that learned potentials proposed after 10,935 trial structures. A plasma leaves a layer that is less ordered, and often thicker. Its lattice is r²SCAN+rVV10's, from our DFT code. Its free atoms were relaxed in r²SCAN in VASP, to a largest force of 0.04 eV/Å.", "threshold_in_r²SCAN": {"no_threshold": "Every kick that was tried took the Cl off, down to 0.1816 eV, where the search stops, so the threshold is lower still."}, "the_kicked_atoms": {"about": "In r²SCAN, before the kick. Bonds are judged by distance, up to 1.25 times the covalent radii's sum, but none is counted between a compound's cations, and only one for an H on a non-metal. Bader's charges scatter by about 0.1 e between like atoms.", "kicked_mass_Da": 36.5, "depth_of_the_Cl_under_the_highest_atom_Å": 0.0, "bonds_to_the_rest_Å": "none", "bonds_within_the_group_Å": {"Cl–H": [1.29]}, "nearest_contact": "H–Cl, at 2.28 Å. With no bond by that rule, it may still be held by its charge or by hydrogen bonds.", "Bader_charges_e": {"the_kicked_Cl": -0.39, "the_whole_group": -0.03}, "the_slab's_gap_on_these_k_points_eV": 3.94}, "frozen_removal_energy": {"about": "The energy to take the kicked atoms far away with every atom frozen, theirs and the slab's, as single points on the r²SCAN structure. The slab and the free atoms are each neutral, and each the lowest that a few starting spins led to. The other methods start from r²SCAN's electronic states, and only rVV10 has long-range dispersion. Nothing relaxes, so it's more than a desorption energy.", "eV": {"r²SCAN": 0.15, "r²SCAN+rVV10": 0.24, "PBEsol": 0.15, "RPBE": -0.01, "HSE06": 0.09}, "the_methods": "disagree on its sign", "spread_eV": 0.25, "moments_in_r²SCAN_μB": {"free HCl": 0, "the slab that is left": 0.0}}, "trials_in_r²SCAN": [{"kick_eV": 0.1816, "outcome": "HCl leaves", "after_fs": 151, "steps_calculated": 101, "highest_rise_of_the_group's_centre_Å": 1.31, "kinetic_energy_along_the_normal_eV": 0.1, "binding_that_remains_eV": 0.06, "spare_eV": 0.04, "drift_of_the_total_energy_%_of_the_kick": 2.4}, {"kick_eV": 0.3026, "outcome": "HCl leaves", "after_fs": 106, "steps_calculated": 71, "highest_rise_of_the_group's_centre_Å": 1.26, "kinetic_energy_along_the_normal_eV": 0.22, "binding_that_remains_eV": 0.06, "spare_eV": 0.16, "drift_of_the_total_energy_%_of_the_kick": 1.0}, {"kick_eV": 0.5044, "outcome": "HCl leaves", "after_fs": 78, "steps_calculated": 52, "highest_rise_of_the_group's_centre_Å": 1.23, "kinetic_energy_along_the_normal_eV": 0.43, "binding_that_remains_eV": 0.06, "spare_eV": 0.36, "drift_of_the_total_energy_%_of_the_kick": 0.7}], "the_slowest_flight_that_left": {"about": "In r²SCAN, after the kick of 0.1816 eV. The rise, the kinetic energy and the pull are along the normal, for the centre of mass of the kicked atoms with any ligands that hung on them, less any that have broken away. Their moment is that within the PAW spheres, which hold only part of it.", "columns": ["fs", "rise_Å", "kinetic_energy_eV", "the_cell's_potential_energy_eV", "pull_back_eV_per_Å", "moment_μB"], "rows": [[52.3, 0.5, 0.16, 0.02, 0.08, 0.0], [110.8, 1.0, 0.12, 0.06, 0.06, 0.0]], "hardest_pull_eV_per_Å": 0.09, "at_a_rise_of_Å": 0.57, "as_HCl_comes_clear": {"angle_from_the_normal_deg": 9, "kinetic_energy_of_its_sideways_motion_eV": 0.0, "kinetic_energy_of_its_rotation_and_vibration_eV": 0.0, "kinetic_energy_of_the_slab_eV": 0.0, "largest_move_of_an_atom_of_the_slab_Å": 0.1}}, "tests_of_the_method": {"The frozen removal energy in r²SCAN on a shifted 2×2 mesh": {"eV": 0.14, "difference_eV": 0.0}}, "structure": {"about": "In Å, with atoms counted from 0.", "cell": [[10.179, 0.0, 0.0], [0.0, 10.368, 0.0], [0.0, 0.0, 27.8]], "symbols": ["O", "O", "O", "O", "O", "O", "O", "O", "Hf", "Hf", "Hf", "Hf", "Hf", "Hf", "Hf", "Hf", "O", "O", "O", "O", "O", "O", "O", "O", "O", "O", "O", "O", "O", "O", "O", "O", "Hf", "Hf", "Hf", "Hf", "Hf", "Hf", "Hf", "Hf", "O", "O", "O", "O", "O", "O", "O", "O", "O", "O", "O", "O", "O", "O", "O", "O", "Hf", "Hf", "Hf", "Hf", "Hf", "Hf", "Hf", "Hf", "O", "O", "O", "O", "O", "O", "O", "O", "O", "O", "O", "O", "O", "O", "O", "O", "Hf", "Hf", "Hf", "Hf", "Hf", "Hf", "Hf", "Hf", "O", "O", "O", "O", "O", "O", "O", "O", "Cl", "H", "Cl", "H", "H", "Cl", "H", "H", "H", "H", "Cl", "Cl", "H", "H", "Cl", "Cl", "Cl", "Cl"], "positions": [[4.043, 3.686, 2.0], [4.043, 8.87, 2.0], [9.132, 3.686, 2.0], [9.132, 8.87, 2.0], [1.29, 1.035, 2.263], [1.29, 6.219, 2.263], [6.38, 1.035, 2.263], [6.38, 6.219, 2.263], [2.806, 4.949, 2.895], [2.806, 10.134, 2.895], [7.896, 4.949, 2.895], [7.896, 10.134, 2.895], [0.106, 2.399, 3.099], [0.106, 7.583, 3.099], [5.196, 2.399, 3.099], [5.196, 7.583, 3.099], [1.55, 3.67, 3.667], [1.55, 8.854, 3.667], [6.64, 3.67, 3.667], [6.64, 8.854, 3.667], [3.633, 1.3, 3.998], [3.633, 6.484, 3.998], [8.723, 1.3, 3.998], [8.723, 6.484, 3.998], [3.917, 3.974, 4.581], [3.916, 9.158, 4.582], [9.006, 3.974, 4.579], [9.006, 9.158, 4.581], [0.866, 1.608, 4.988], [0.866, 6.792, 4.987], [5.954, 1.609, 4.989], [5.954, 6.793, 4.989], [2.461, 2.82, 5.456], [2.46, 8.004, 5.457], [7.55, 2.821, 5.456], [7.55, 8.005, 5.457], [4.741, 0.235, 5.809], [4.741, 5.42, 5.809], [9.831, 0.235, 5.809], [9.83, 5.42, 5.807], [1.231, 4.19, 6.27], [1.231, 9.373, 6.274], [6.323, 4.192, 6.27], [6.323, 9.375, 6.271], [3.179, 1.308, 6.725], [3.177, 6.493, 6.728], [8.268, 1.308, 6.724], [8.268, 6.493, 6.725], [3.578, 3.85, 7.158], [3.579, 9.034, 7.161], [8.67, 3.85, 7.156], [8.67, 9.034, 7.159], [0.434, 0.984, 7.646], [0.436, 6.172, 7.641], [5.523, 0.981, 7.647], [5.522, 6.168, 7.648], [2.051, 4.96, 8.076], [2.052, 10.144, 8.08], [7.144, 4.96, 8.077], [7.143, 10.143, 8.079], [4.302, 2.368, 8.449], [4.302, 7.554, 8.454], [9.389, 2.369, 8.45], [9.394, 7.554, 8.451], [0.82, 3.577, 8.9], [0.821, 8.765, 8.908], [5.91, 3.576, 8.896], [5.912, 8.759, 8.9], [2.738, 1.312, 9.348], [2.741, 6.49, 9.356], [7.827, 1.312, 9.345], [7.832, 6.495, 9.348], [3.175, 3.941, 9.783], [3.177, 9.124, 9.792], [8.267, 3.937, 9.781], [8.267, 9.124, 9.789], [5.073, 1.572, 10.265], [5.078, 6.751, 10.266], [-0.012, 1.563, 10.262], [0.002, 6.742, 10.253], [1.657, 2.721, 10.648], [1.66, 7.911, 10.657], [6.748, 2.724, 10.646], [6.748, 7.91, 10.65], [3.904, 0.207, 11.143], [3.898, 5.383, 11.122], [8.998, 0.202, 11.143], [9.005, 5.387, 11.129], [0.329, 4.021, 11.51], [0.313, 9.192, 11.519], [5.42, 4.04, 11.497], [5.409, 9.208, 11.505], [2.195, 1.067, 11.774], [2.213, 6.261, 11.79], [7.286, 1.061, 11.763], [7.296, 6.251, 11.764], [2.367, 6.277, 15.916], [3.368, 6.251, 15.101], [4.847, 6.19, 13.372], [0.533, 4.135, 12.459], [5.62, 9.315, 12.453], [7.871, 8.808, 12.796], [6.848, 0.962, 12.637], [6.933, 6.171, 12.668], [0.503, 9.28, 12.472], [1.751, 0.961, 12.644], [7.884, 3.616, 12.782], [2.794, -1.551, 12.798], [1.803, 6.17, 12.677], [5.634, 4.145, 12.444], [9.907, 0.985, 13.367], [2.81, 3.628, 12.784], [4.826, 0.995, 13.365], [9.886, 6.178, 13.344]], "held_atoms": [0, 1, 2, 3, 4, 5, 6, 7, 8, 9, 10, 11, 12, 13, 14, 15, 16, 17, 18, 19, 20, 21, 22, 23], "kicked_atoms": [96, 97], "direction_of_the_kick": [0, 0, 1], "moves_of_over_0.2_Å_by_the_end_of_the_trial_at_0.1816_eV": {"Cl 96": [0.09, 0.0, 1.32], "H 97": [-0.19, -0.01, 1.07]}}, "run_times": ["r²SCAN relaxation in VASP (114 atoms): 963 s on 32 vCPUs (Intel Xeon).", "single point in VASP (r²SCAN), 7 runs (112 to 114 atoms): 90 to 247 s each on 32 vCPUs (AMD EPYC, Intel Xeon).", "single points of a free atom or molecule in VASP, in several spin states (r²SCAN), 4 runs (2 atoms): 44 to 73 s each on 16 vCPUs (AMD EPYC, Intel Xeon).", "a leg of a r²SCAN trajectory in VASP, 3 runs (114 atoms): 1,001 to 2,232 s each on 32 vCPUs (AMD EPYC, Intel Xeon).", "single points in VASP (r²SCAN, r²SCAN+rVV10, PBEsol, RPBE), 2 runs (112 to 114 atoms): 136 to 227 s each on 32 vCPUs (AMD EPYC, Intel Xeon).", "single points of a free atom or molecule in VASP, in several spin states (r²SCAN, r²SCAN+rVV10, PBEsol, RPBE) (2 atoms): 69 s on 16 vCPUs (AMD EPYC).", "r²SCAN single point in VASP, with Bader's charges by critic2 (114 atoms): 126 s on 32 vCPUs (AMD EPYC).", "single points in VASP (r²SCAN, HSE06), 2 runs (112 to 114 atoms): 896 to 1,185 s each on 32 vCPUs (AMD EPYC).", "single points of a free atom or molecule in VASP, in several spin states (r²SCAN, HSE06) (2 atoms): 58 s on 16 vCPUs (Intel Xeon)."]}